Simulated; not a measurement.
{"material": "amorphous Al₀.₇Mg₀.₃O₁.₃₅ on GaN", "family": "amorphous insulators on GaN and silicon carbide", "design": {"channel": "GaN", "host": "Al", "guest": "Mg", "share": 0.3, "nitrogen": 0}, "what": "band alignment of amorphous Al₀.₇Mg₀.₃O₁.₃₅ on GaN(0001)", "method": "The line-up is the mean of 10 stacks in r²SCAN, and the insulator's edges are the median of 6 vibrating cells in dielectric-dependent PBE0. All were quenched with the learned potential PET-MAD. The channel's edges are HSE06's, with spin–orbit coupling. The code is our DFT code, but for the channel's lattice and spin–orbit shift and the permittivity, which are VASP's. The interfaces are abrupt, with no interlayer. A stack has a gap if r²SCAN gives it over 0.3 eV at its one k-point. The others are averaged in, and the barriers are unsound if they are the majority. VASP is version 6.6.1, in our patched build r9 for the channel, and our patched build r10 for the permittivity. Stacks and cells of the glass are tested by their structures, with limits of our own, and those that fail are left out of the means. A stack fails if no chain of bonds leads through its insulator, if it holds a molecule of N₂, or if it partly crystallised. A cell of the glass fails for either of the last two reasons, and also counts as partly crystallised if neighbouring cations' bond-order vectors q₆ overlap by over 0.5 on average. One with a bond between two anions is also run in r²SCAN on 2×2×2 k-points, and fails unless it has a gap of at least 0.5 eV there. Any that fail several tests are counted under only one. The method's own check against measurements was made without these tests. PET-MAD gives forces in two ways, as the gradient of its energy and by a quicker direct prediction, which needn't agree with it. The glass alone was quenched with the gradient. The stacks, and the glasses in the method's own check against measurements, were quenched with the direct forces. On average, the middles of the stacks' films are 96% as dense as the glass. The optical permittivity is from r²SCAN in VASP.", "check_against_measurements": {"summary": "Barriers for holes were compared with 18 photoemission values from three groups, mostly of simple oxides on GaN. A change of insulator within one group's values was 0.63 eV off, against 1.03 eV for predicting no change, but among the metal oxides alone it was hardly better than predicting no change. Barriers for electrons failed the same check (1.6 eV off, no better than no change), and oxynitrides, the interface's own dipole and the other properties are unchecked.", "properties": {"barrier for holes": {"bar": "missed, with an error in a change of 0.63 eV, where 0.5 was allowed and predicting no change gives 1.03", "least_change_taken_as_resolved": "0.65 eV"}}, "failed": {"barrier for electrons": "an error in a change of 1.63 eV, against a bar of 0.50 and 1.60 for predicting no change"}}, "known_limit": "Against 12 measured cases on GaN and SiC, ten of this method's conduction edges were within about 0.8 eV, as often high as low. MgO's was about 3 eV too low, and that of an oxide of Al and Ti 1.5 eV too high. So a change in the barrier for electrons between insulators was no better than predicting none.", "caveats": ["By our own rule, a cell is partly crystallised if its cations' strongest Bragg peak is over half a perfect crystal's. Glassy ones have 0.15 to 0.4 of it, and some lie between.", "The hybrid's gaps of these glasses can miss those of real films by about 2 eV either way. Silica's is 9.9 eV against a measured 8.9 (Afanas'ev and Stesmans, 2000), and MgO's barriers on GaN are 2.3 eV for holes and 0.1 for electrons, against a measured 1.2 and 2.8 (Supardan and colleagues, 2019)."], "against_photoemission": "This very pair wasn't compared. In the check's Al₂O₃ on GaN, the insulator's conduction edge over the channel's valence edge is 0.13 eV above the median of 3 series of measurements (whose values span 0.8 eV), and the barrier for holes is within 0.1 eV of the median of 2 series of measurements (whose values span 0.8 eV). This design may miss by another amount.", "percent_of_stacks_with_a_gap": 100.0, "channel_gap_ev": 3.154, "values": {"electron_barrier_ev": 1.929, "hole_barrier_ev": 1.714, "insulator_gap_ev": 6.797, "density_g_cm3": 2.9, "optical_permittivity": 2.679}, "standard_errors_of_sampling": {"electron_barrier_ev": 0.115, "hole_barrier_ev": 0.137, "insulator_gap_ev": 0.087, "density_g_cm3": 0.035, "optical_permittivity": 0.02}, "tests_of_the_structures": {"stacks": {"calculated": 10, "passed": 10}, "cells_of_the_glass": {"calculated": 6, "passed": 6}}, "definitions": "The barrier for holes is the channel's valence edge less the insulator's, and that for electrons is the insulator's conduction edge less the channel's. By our own rule, the glass's valence edge passes over one filled level for every 20 anions, which in oxides usually puts it 0.2 to 0.7 eV under the highest, and with nitrogen can put it further. Its conduction edge passes over up to as many empty levels that are spread over fewer than ten atoms.", "run_times": ["r²SCAN and HSE06 on the channel's crystal in our DFT code (4 atoms): 11 s on 16 vCPUs (Intel Xeon).", "melt and quench of the insulator on the channel with PET-MAD, 10 runs (311 atoms): 880 to 2,045 s each on 16 vCPUs (AMD EPYC, Intel Xeon).", "r²SCAN relaxation of the stack in our DFT code, 10 runs (401 atoms): 300 to 602 s each on 16 vCPUs (AMD EPYC, Intel Xeon).", "melt, quench and vibrations of the glass with PET-MAD, on its energy's gradient, 6 runs (127 atoms): 3,859 to 5,765 s each on 4 vCPUs (AMD EPYC).", "r²SCAN relaxation of the glass in our DFT code, 6 runs (127 atoms): 131 to 364 s each on 16 vCPUs (AMD EPYC, Intel Xeon).", "levels of the glass in our DFT code, once with HSE06 and twice with dielectric-dependent PBE0, 6 runs (127 atoms): 166 to 451 s each on 16 vCPUs (AMD EPYC, Intel Xeon)."]}